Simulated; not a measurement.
{"formula": "C14H14BrFO", "space_group": "P1", "property": "orbital make-up of the electronic states", "method": {"name": "r²SCAN+rVV10, with Löwdin's projections of the states", "program": "our DFT code", "known_error": "In our tests on 61 crystals, our DFT code and VASP agreed within 0.05 eV on a centre and 1 point on a share nine times in ten, but another choice of orbitals often changes a share by 10 to 60% of itself, and typically moves a centre by 0.1 eV, or by 0.3 for an early metal's d and 0.7 for a metal's p."}, "notes": ["Our DFT code projects the states on free atoms' orbitals, made orthogonal by Löwdin's method, and our own script averages over energy, so counts and shares are approximate.", "A shell's centre is the mean energy of the middle 80% of its filled states, over all its element's atoms, and its marks are the means around their 10% and 90% points. Its count includes its share of the bonds, so a formally empty shell has one too.", "What a shell has below the lowest energy that is counted, as in the 2s bands of N, O and F, is left out, so its count can be short.", "Energies are from the valence-band top, and states are counted down to −12 eV. A shell may have gaps between its marks, so its centre is a mean and needn't be a level. Weight in a distant band can pull a mark far out, and the centre too.", "The shares of the highest filled and the lowest empty state are means over any states that are degenerate with them. Those within 0.3 eV can differ, since a flatter band nearby can outweigh that state.", "The rest of the states lies in shells that aren't named, such as most elements' outer s, or in no orbital, as between the atoms.", "These states are calculated without spin–orbit coupling, which would split Br 4p.", "The remaining notes are on the crystal's structure and ground state.", "In a crystal of molecules, the gap in r²SCAN+rVV10 was typically 35 to 45% narrower than by G₀W₀ in our tests."], "structure": {"cell": {"a": 5.475, "b": 9.231, "c": 12.375, "alpha": 70.73, "beta": 90.5, "gamma": 82.15}, "sites": [["C", "1a", 0, 0, 0], ["C", "1a", -0.0056, 0.3042, 0.6235], ["C", "1a", 0.0517, 0.4816, 0.7352], ["C", "1a", 0.082, 0.9343, 0.9184], ["C", "1a", 0.0676, 0.8214, 0.4939], ["C", "1a", 0.1091, 0.9032, 0.37], ["C", "1a", 0.1539, 0.4435, 0.2831], ["C", "1a", 0.1688, 0.5899, 0.6648], ["C", "1a", 0.1855, 0.6486, 0.5382], ["C", "1a", 0.2195, 0.5228, 0.1616], ["C", "1a", 0.283, 0.2812, 0.3414], ["C", "1a", 0.3702, 0.8804, 0.3361], ["C", "1a", 0.4536, 0.6283, 0.5032], ["C", "1a", 0.4762, 0.7075, 0.3751], ["C", "1a", 0.4967, 0.494, 0.1391], ["C", "1a", 0.5272, 0.5424, 0.0135], ["C", "1a", 0.5611, 0.272, 0.3254], ["C", "1a", 0.6088, 0.3233, 0.1985], ["C", "1a", 0.5963, 0.2077, 0.7529], ["C", "1a", 0.6399, 0.6516, 0.9413], ["C", "1a", 0.6811, 0.8403, 0.0463], ["C", "1a", 0.6747, 0.1449, 0.6693], ["C", "1a", 0.7208, 0.319, 0.7715], ["C", "1a", 0.7598, 0.7702, 0.9654], ["C", "1a", 0.8007, 0.9543, 0.0645], ["C", "1a", 0.8715, 0.1925, 0.6038], ["C", "1a", 0.9213, 0.3698, 0.7073], ["C", "1a", 0.9606, 0.8206, 0.9014], ["H", "1a", 0.0239, 0.7696, 0.8374], ["H", "1a", 0.0569, 0.4749, 0.8245], ["H", "1a", 0.0761, 0.5849, 0.5005], ["H", "1a", 0.1539, 0.3369, 0.5752], ["H", "1a", 0.1155, 0.4755, 0.1078], ["H", "1a", 0.154, 0.8824, 0.5431], ["H", "1a", 0.1492, 0.6464, 0.1367], ["H", "1a", 0.2365, 0.9712, 0.8678], ["H", "1a", 0.2074, 0.2065, 0.3004], ["H", "1a", 0.2404, 0.2428, 0.4314], ["H", "1a", 0.3761, 0.937, 0.2438], ["H", "1a", 0.3757, 0.6516, 0.3271], ["H", "1a", 0.4812, 0.9384, 0.3788], ["H", "1a", 0.4431, 0.1698, 0.8042], ["H", "1a", 0.5244, 0.5044, 0.5278], ["H", "1a", 0.5284, 0.2494, 0.1588], ["H", "1a", 0.5684, 0.676, 0.5522], ["H", "1a", 0.5191, 0.8096, 0.0934], ["H", "1a", 0.5973, 0.5645, 0.1742], ["H", "1a", 0.6524, 0.1534, 0.3677], ["H", "1a", 0.6397, 0.3459, 0.3658], ["H", "1a", 0.6441, 0.6512, 0.8537], ["H", "1a", 0.669, 0.6936, 0.3536], ["H", "1a", 0.6617, 0.3669, 0.8377], ["H", "1a", 0.7394, 1.0075, 0.1271], ["H", "1a", 0.8066, 0.3083, 0.1856], ["H", "1a", 0.8703, 0.8343, 0.5071], ["H", "1a", 0.9318, 0.1408, 0.5399], ["O", "1a", 0.0017, 0.5083, 0.3298], ["O", "1a", 0.9407, 0.9849, 0.3036], ["Br", "1a", 0.1555, 0.1635, 0.0179], ["Br", "1a", 0.5199, -0.0183, 0.6502], ["F", "1a", 0.29, 0.6734, 0.7154], ["F", "1a", 0.4203, 0.4496, 0.9664]], "relaxed_in": "r²SCAN+rVV10", "starting_structure": "a measured one from the Crystallography Open Database"}, "values": {"filled_shells": {"C 2p": {"electrons_per_atom": 2.8, "centre_eV": -5.0, "lower_mark_eV": -9.3, "upper_mark_eV": -1.5}, "H 1s": {"electrons_per_atom": 0.7, "centre_eV": -5.46, "lower_mark_eV": -9.8, "upper_mark_eV": -2.8}, "O 2p": {"electrons_per_atom": 4.6, "centre_eV": -3.7, "lower_mark_eV": -6.9, "upper_mark_eV": -0.5}, "Br 4p": {"electrons_per_atom": 5.0, "centre_eV": -2.57, "lower_mark_eV": -5.7, "upper_mark_eV": -1.2}, "F 2p": {"electrons_per_atom": 5.2, "centre_eV": -5.98, "lower_mark_eV": -9.2, "upper_mark_eV": -3.3}}, "shares_within_0.3_eV_of_the_valence_band_top_percent": {"C 2p": 78, "Br 4p": 11, "F 2p": 5, "O 2p": 5, "H 1s": 1, "the rest": 1}, "shares_within_0.3_eV_of_the_conduction_band_bottom_percent": {"C 2p": 74, "O 2p": 12, "H 1s": 5, "Br 4p": 1, "F 2p": 1, "the rest": 6}, "shares_of_the_highest_filled_state_percent": {"C 2p": 83, "Br 4p": 9, "F 2p": 5, "O 2p": 2, "the rest": 1}, "shares_of_the_lowest_empty_state_percent": {"C 2p": 72, "O 2p": 12, "H 1s": 6, "F 2p": 1, "Br 4p": 1, "the rest": 7}}, "ground_state": {"method": "r²SCAN+rVV10", "program": "our DFT code", "energy_above_hull_meV_per_atom": 183, "magnetic_order": "none"}, "notes_on_the_results": {"notes": ["The remaining notes are on the crystal's structure and ground state.", "Its volume ends 8% smaller than in the measured structure from which it began. The calculation leaves out thermal and zero-point expansion."]}, "run_times": {"this_property": ["Our DFT code, r²SCAN+rVV10 single point with density of states (62 atoms, 45 k-points, 350-point k-mesh for the density of states): 3.5 min on 16 vCPUs (AMD EPYC)."]}}